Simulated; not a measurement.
{"formula": "ScCoSi", "space_group": "Pnma", "property": "Bader charges", "method": {"name": "r²SCAN, with Bader's analysis of the density", "program": "our DFT code", "known_error": "In our tests on over 100 crystals, our DFT code's and VASP's mean charges of an element differed by 0.01 e in the median, and by about 0.3 e at most, in perchlorates, where our DFT code's match a calculation with all the electrons."}, "notes": ["A Bader charge is not an oxidation state: in a salt it's usually smaller, and in an alloy it also counts how the atoms share the space.", "Our own script averages the atoms' charges, and gives any maximum of the density on a bond between two like atoms of a non-metal or metalloid to those atoms.", "Electrons between the atoms, as in an electride, count as an atom's unless the density has a maximum there."], "caution": "The crystal's structure or ground state is in some doubt; see the notes after the results.", "values": {"mean_charges_e": {"Sc": 1.56, "Co": -0.86, "Si": -0.7}, "mean_basin_volumes_Å3": {"Sc": 10.5, "Co": 15.3, "Si": 17.7}}, "structure": {"cell": {"a": 6.444, "b": 3.979, "c": 6.789}, "sites": [["Sc", "4c", 0.0107, 0.25, 0.1958], ["Co", "4c", 0.349, 0.25, 0.9408], ["Si", "4c", 0.2048, 0.25, 0.6105]], "relaxed_in": "r²SCAN", "starting_structure": "a calculated one from the Materials Project"}, "ground_state": {"method": "r²SCAN", "program": "our DFT code", "energy_above_hull_meV_per_atom": 0, "magnetic_order": "antiferromagnetic"}, "notes_on_the_results": {"notes": ["The remaining notes are on the crystal's structure and ground state.", "DFT often gives a metal weak moments that the real one lacks, so this one's may not be real."]}, "run_times": {"this_property": ["Our DFT code, r²SCAN single point with Bader charges (24 atoms, 280 k-points, spin-polarised): 90 s on 16 vCPUs (AMD EPYC)."]}}